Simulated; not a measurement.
{"formula": "Ca3Ag4Au4", "space_group": "Immm", "property": "relaxed structure and formation energy", "method": {"name": "r²SCAN", "program": "dft", "known_error": "On alloys and other crystals with few anions or none in our tests, it missed measured formation enthalpies by 0.05 eV per atom and volumes by 1.5% on average. Its competing phases and elements may have used any of our builds. Put on one zero, their energies agreed within 0.13 meV per atom in nine of ten, but about one magnetic run in fifty ended in another state."}, "notes": ["A learned potential took the relaxation's first steps, and DFT finished it. No distortion of lower symmetry was looked for, except any that an order of spins or orbitals brings, so the crystal may be unstable against one.", "The values with spin–orbit coupling rest on a further run, with no atom moved. All the others leave it out.", "The hull is built from a list of measured and predicted phases of these elements, in the same method. Most of those were relaxed by a learned potential and then loosely by DFT, which in a few left the potential's cell as it was.", "In our tests the cohesive energies of 22 transition metals missed by 0.4 eV per atom on average, and a compound carries its elements' errors in proportion.", "The states at the Fermi level are averaged over about 0.1 eV.", "A label such as Ca1 counts that element's sites, in the structure's order.", "The formation energy is relative to fcc Ca, fcc Ag and fcc Au.", "Our list of phases has no other structure of this formula, so none was compared."], "structure": {"cell": {"a": 4.357, "b": 7.61, "c": 14.792}, "sites": [["Ca", "2a", 0, 0, 0], ["Ca", "4j", 0.5, 0, 0.3704], ["Ag", "8l", 0, 0.3016, 0.3264], ["Au", "4h", 0, 0.1837, 0.5], ["Au", "4i", 0, 0, 0.218]], "relaxed_in": "r²SCAN", "before_relaxation": {"source": "a calculated one from the Alexandria database", "space_group": "Immm", "cell": {"a": 4.354, "b": 7.701, "c": 15.079}, "sites": [["Ca", "2a", 0, 0, 0], ["Ca", "4j", 0.5, 0, 0.3708], ["Ag", "8l", 0, 0.3022, 0.328], ["Au", "4h", 0, 0.1842, 0.5], ["Au", "4i", 0, 0, 0.2207]]}}, "values": {"formation_energy_eV_per_atom": -0.475, "energy_above_hull_meV_per_atom": 53, "cohesive_energy_eV_per_atom": 3.33, "band_gap_eV": 0.0, "states_at_fermi_level_per_eV_per_atom": 0.33, "unenhanced_sommerfeld_coefficient_mJ_per_K2_per_mol_of_atoms": 0.78, "density_g_per_cm3": 9.07, "volume_Å3_per_atom": 22.29, "magnetic_order": "none", "formation_energy_with_spin_orbit_eV_per_atom": -0.474, "band_gap_with_spin_orbit_eV": 0.0, "states_at_fermi_level_with_spin_orbit_per_eV_per_atom": 0.35, "dimensions_of_bonding": 3, "is_polar": false, "nearest_neighbours_Å": {"Ag–Au": 2.72, "Ca–Au": 3.14}, "neighbours": {"Ca1": "6 Au (2 at 3.22 and 4 at 3.25 Å) and 8 Ag at 3.69 Å", "Ca2": "6 Au (2 at 3.14 and 4 at 3.22 Å), 6 Ag (4 at 3.23 and 2 at 3.28 Å) and 1 Ca at 3.83 Å", "Ag": "4 Au (1 at 2.72, 2 at 2.73 and 1 at 2.80 Å), 3 Ag (1 at 3.02 and 2 at 3.24 Å) and 5 Ca (2 at 3.23, 1 at 3.28 and 2 at 3.69 Å)", "Au1": "2 Ag at 2.72 Å, 1 Au at 2.80 Å and 6 Ca (4 at 3.22 and 2 at 3.25 Å)", "Au2": "6 Ag (4 at 2.73 and 2 at 2.80 Å) and 3 Ca (2 at 3.14 and 1 at 3.22 Å)"}, "lowest_mixture_of_other_formulas": [{"formula": "CaAgAu", "space_group": "Pnma", "share_of_atoms": 0.409, "formation_energy_eV_per_atom": -0.579, "structure_is_by_analogy": true}, {"formula": "Ca3Au5", "space_group": "P-62m", "share_of_atoms": 0.364, "formation_energy_eV_per_atom": -0.8, "structure_is_from": "Alexandria"}, {"formula": "Ag", "share_of_atoms": 0.227}], "energy_above_that_mixture_meV_per_atom": 53}, "notes_on_the_results": {"notes": ["No lower state came from starting with parallel spins."]}, "run_times": {"relaxation_and_ground_state": ["The learned potential PET-MAD, first guess at the structure, which DFT may not use (11 atoms): 11 s on 4 vCPUs (Intel Xeon).", "r²SCAN single point, 4 runs (11 atoms): from 24 s (48 k-points, spin-polarised) to 41 s (135 k-points, spin-polarised, light settings) on 4 vCPUs (Intel Xeon), summing to 1.9 min.", "r²SCAN single point (11 atoms, 432 k-points): 16 s on 16 vCPUs (AMD EPYC).", "r²SCAN relaxation (11 atoms, 160 k-points, 5 steps): 9 s on 16 vCPUs (AMD EPYC).", "r²SCAN single point with band energies (11 atoms, 192 k-points, bands at 175 k-points): 18 s on 16 vCPUs (AMD EPYC).", "r²SCAN single point with density of states (11 atoms, 80 k-points, 640-point k-mesh for the density of states): 11 s on 16 vCPUs (AMD EPYC).", "r²SCAN+SOC single point with density of states (11 atoms, 80 k-points, 640-point k-mesh for the density of states): 47 s on 16 vCPUs (AMD EPYC).", "Together these used 35 vCPU-minutes."]}}